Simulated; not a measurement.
{"formula": "Sr2Cu12Zn5", "space_group": "R-3m", "property": "plasma frequency and Fermi velocity", "method": {"name": "r²SCAN", "program": "The DFT code and BoltzTraP2 26.3.1", "known_error": "In our tests on 28 metals, its plasma frequencies missed the measured ones by 13% in the median and were mostly too high, most of all in the magnets Fe and FeSn, at 1.7 and 2.6 times the measured."}, "notes": ["BoltzTraP2 interpolated the bands from 4879 irreducible k-points. The sums over the Fermi surface are at 300 K, without spin–orbit coupling. The plasma frequency is Drude's, unscreened. All electrons are taken to have one mean free path λ, which isn't calculated. Correlations that make electrons heavier are left out."], "values": {"plasma_frequency_eV": 5.01, "rms_fermi_velocity_1e5_m_per_s": 6.2, "resistivity_times_mean_free_path_1e-16_ohm_m2": 12.9, "lowest_plasma_frequency_eV": 4.79, "highest_plasma_frequency_eV": 5.42, "resistivity_times_mean_free_path_along_best_axis_1e-16_ohm_m2": 11.3, "resistivity_times_mean_free_path_along_worst_axis_1e-16_ohm_m2": 13.9}, "structure": {"cell": {"a": 8.753, "c": 12.673}, "sites": [["Sr", "6c", 0, 0, 0.3509], ["Cu", "18f", 0.2909, 0, 0], ["Cu", "18h", 0.1623, 0.8377, 0.1763], ["Zn", "6c", 0, 0, 0.0974], ["Zn", "9d", 0.5, 0, 0.5]], "relaxed_in": "r²SCAN", "starting_structure": "a calculated one from the Alexandria database"}, "ground_state": {"method": "r²SCAN", "program": "dft", "energy_above_hull_meV_per_atom": 48, "magnetic_order": "none"}, "notes_on_the_results": {"notes": ["The plasma frequency is 4.79 eV in the ab plane and 5.42 along c, with a root mean square of 5.01. On their own k-mesh, these sums have 0.37 states per eV and atom at the Fermi level.", "The resistivity times λ is 13.9 × 10⁻¹⁶ Ω m² in the ab plane and 11.3 along c, with a harmonic mean of 12.9."]}, "run_times": {"this_property": ["r²SCAN single point with band energies, 23 runs (19 atoms, 175 k-points): from 21 s (bands at 44 k-points) to 2.5 min (bands at 320 k-points) on 16 vCPUs (Intel Xeon), summing to 34 min.", "BoltzTraP2, band interpolation and Boltzmann transport, 5 runs (19 atoms, 8 bands): from 3 s (44 irreducible k-points) to 22 s (1,794 irreducible k-points) on 4 vCPUs, summing to 44 s.", "BoltzTraP2, band interpolation and Boltzmann transport (19 atoms, 8 bands, 4,879 irreducible k-points): 92 s on 32 vCPUs (Intel Xeon).", "Together these used 10 vCPU-hours."]}}